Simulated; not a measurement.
{"subject": "Segregation of H to the coincidence interface of Cu(111) with Ta-terminated rock-salt TaN(111)", "series": ["Guests at the coincidence interface of Cu(111) with Ta-terminated rock-salt TaN(111), in which the guest changes", "H at the interfaces of Cu (fcc), in which the other material or the faces that meet changes"], "method": "Plane-wave PAW r²SCAN, at a cutoff of 510 eV, with no spin–orbit coupling, zero-point energy or entropy. The periodic cell has 154 sites and one guest for every 0.72 nm² of the interface, 9.1 Å from its images. Its size is fixed, and its second interface, whose atoms are held, is 14.6 Å away across the Cu. The learned potential PET-MAD proposed forms at the interface from 100 starts. r²SCAN relaxed 7 of those forms, mostly the likeliest to be lowest. The perfect crystal, in a cell of 108 sites, was searched likewise. The starts had the guest both on sites and in holes, and an atom that it replaces goes to the perfect crystal. A guest beside a vacancy wasn't tried, and a large one may lie lower there. Nor was it tried on the sites of the TaN or inside that, where it may lie lower. Relaxations ran to 0.015 eV/Å, looser than the program's default, on 6 k-points with a Gaussian smearing of 0.25 eV. Each energy is a single point on 33 k-points, at a smearing of 0.15 eV, with a search for lower electronic states, extrapolated to no smearing. In those the program solves a few k-points and interpolates to the rest, which isn't its default, and the search's trials take a coarser mesh. The other cells' meshes are about as dense. The other methods are such single points on r²SCAN's lowest structures, scaled to their own volume of Cu: PBEsol (480 eV, lengths × 0.9964) and RPBE (480 eV, lengths × 1.0269). Neighbours are an element's atoms up to 1.25 times as far as its nearest. A segregation energy is a form's energy less that of the guest's lowest form in the perfect crystal, so a negative one means that the interface binds it. Whether the guest would dissolve or precipitate isn't tested.", "known_errors": "In our tests on 6 cases at interfaces, twice the area moved the lowest segregation energy by 0.04 eV on average (8% of the mean size, and at most 0.11 eV), and the change in the work of separation by 0.07 eV on average (8% of the mean size, and at most 0.18 eV). Harder searches on other potentials found a form over 0.05 eV lower, in the bulk or at the interface, in none of 20 random cases, and on the faces in 4 of 20. None of those tests had a compound wire or SiO2. ", "lab_check": "Too few measurements could be compared to pass or fail our segregation energies at interfaces. Against the only one, a loosely measured enthalpy at Al's interface with Al₂O₃, r²SCAN bound the guest too weakly, by 57% of the measured size.", "clean_interface": {"method": "r²SCAN", "surface_cells_of_wire_and_partner": [13, 9], "angle_between_their_shortest_lattice_vectors_deg": 13.9, "wire_strain_percent": 0, "partner_principal_strains_percent": [-2.3, -2.3], "wire_thickness_A": 14.6, "partner_thickness_A": 10.1, "wire_atoms_in_a_full_layer": 13, "wire_atoms_added_at_the_interface": 0, "wires_outer_layers": [{"atoms": 13, "spacing_from_the_partners_first_layer_A": 2.23}], "pairs_across_the_interface": {"Cu-N": {"shortest_A": 3.46}, "Cu-Ta": {"shortest_A": 2.46, "within_3.62_A": {"pairs_per_nm2": 52.8, "mean_A": 2.85}}}, "work_of_separation_J_m2": 4.08, "work_of_parting_one_layer_within_the_wire_J_m2": 2.9, "partner": "Every layer of it has distorted, by 0.15 to 0.3 Å.", "found_by": "learned potentials' searches over translations and the number of the wire's atoms, with the lowest forms relaxed in r²SCAN. The orientation and termination were chosen, and the interface was kept sharp."}, "in_the_perfect_crystal": [{"form": "interstitial", "r²SCAN": {"nearest_site_of_the_clean_cell_A": 1.79, "guest_to_neighbours_A": {"Cu": [1.83, 1.83, 1.83, 1.83, 1.83, 1.83]}, "guest_Voronoi_volume_A3": 6.1, "largest_move_of_the_host_A": 0.04, "guest_Bader_charge_e": -0.28}}, {"form": "interstitial", "r²SCAN": {"nearest_site_of_the_clean_cell_A": 1.55, "guest_to_neighbours_A": {"Cu": [1.64, 1.64, 1.64, 1.64]}, "guest_Voronoi_volume_A3": 7.0, "largest_move_of_the_host_A": 0.09, "guest_Bader_charge_e": -0.3, "above_the_lowest_eV": 0.21}}], "at_the_interface": [{"form": "interstitial, 0.3 Å from the plane, towards the TaN", "such_places_per_nm2": 1.39, "r²SCAN": {"nearest_site_of_the_clean_cell_A": 1.65, "guest_to_neighbours_A": {"Cu": [1.84], "Ta": [1.96, 1.99, 1.99], "N": [2.53, 2.58, 2.69]}, "guest_Voronoi_volume_A3": 9.1, "largest_move_of_the_host_A": 0.21, "guest_Bader_charge_e": -0.59, "segregation_energy_eV": -0.63}}, {"form": "interstitial, 0.3 Å from the plane, towards the TaN", "such_places_per_nm2": 1.39, "r²SCAN": {"nearest_site_of_the_clean_cell_A": 1.6, "guest_to_neighbours_A": {"Cu": [1.81], "Ta": [1.96, 1.98, 1.99]}, "guest_Voronoi_volume_A3": 9.0, "largest_move_of_the_host_A": 0.23, "guest_Bader_charge_e": -0.6, "segregation_energy_eV": -0.62}}, {"form": "interstitial, 0.4 Å from the plane, towards the TaN", "such_places_per_nm2": 1.39, "r²SCAN": {"nearest_site_of_the_clean_cell_A": 1.67, "guest_to_neighbours_A": {"Cu": [1.84], "Ta": [1.94, 1.96, 1.96]}, "guest_Voronoi_volume_A3": 9.1, "largest_move_of_the_host_A": 0.19, "guest_Bader_charge_e": -0.62, "segregation_energy_eV": -0.6}}, {"form": "interstitial, 0.3 Å from the plane, towards the TaN", "such_places_per_nm2": 1.39, "r²SCAN": {"nearest_site_of_the_clean_cell_A": 1.91, "guest_to_neighbours_A": {"Ta": [1.94, 1.95, 1.97], "Cu": [1.99, 1.99, 2.31]}, "guest_Voronoi_volume_A3": 8.3, "largest_move_of_the_host_A": 0.1, "guest_Bader_charge_e": -0.61, "segregation_energy_eV": -0.52}}, {"form": "interstitial, 0.3 Å from the plane, towards the TaN", "such_places_per_nm2": 1.39, "r²SCAN": {"nearest_site_of_the_clean_cell_A": 1.85, "guest_to_neighbours_A": {"Cu": [1.93, 2.05, 2.27], "Ta": [1.95, 1.96, 1.96]}, "guest_Voronoi_volume_A3": 8.2, "largest_move_of_the_host_A": 0.09, "guest_Bader_charge_e": -0.61, "segregation_energy_eV": -0.51}}, {"form": "interstitial, 0.3 Å from the plane, towards the TaN", "such_places_per_nm2": 1.39, "r²SCAN": {"nearest_site_of_the_clean_cell_A": 1.79, "guest_to_neighbours_A": {"Cu": [1.89, 1.98, 2.3], "Ta": [1.96, 1.98, 1.98]}, "guest_Voronoi_volume_A3": 8.2, "largest_move_of_the_host_A": 0.11, "guest_Bader_charge_e": -0.61, "segregation_energy_eV": -0.42}}], "lowest_form": {"segregation_energy_eV": {"r²SCAN": -0.63, "PBEsol": -0.56, "RPBE": -0.61}, "agreement": "The methods agree on the sign. In r²SCAN, PBEsol and RPBE the interface binds the guest. They span 0.07 eV, or 11% of the largest."}, "cohesion": {"method": "The cell is parted between its two materials by 13 Å of vacuum, with a dipole correction, and relaxed. The change in the work of separation is the guest's energy on the faces less that in its lowest form at the interface (Rice and Wang's measure), so a positive one strengthens it and a negative one embrittles it. This is ideal brittle parting, with no plasticity, and it matters only as far as the guest gathers there. r²SCAN relaxed 7 of the potential's forms on the faces. The two materials stay joined at the cell's second interface.", "lab_check": "This sort missed its lab check, of the sign of a guest's effect on adhesion. With the guest in the lowest form that counted on either face, r²SCAN (in some cases r²SCAN+rVV10) had the right sign in 12 of 13 cases where it lowers a measured adhesion, and in 6 of 11 where it raises one (3 of 11 before we found values on oxides' faces unsound, and stopped counting them). With the guest kept on the wire's face those were 9 of 13 and 9 of 11. Most of the measurements are loose, and a bare face can be far more reactive than a real one.", "doubts": ["Some of these results are doubtful; see the notes after them."], "with_the_guest_on_the_face_of_the_wire": {"form": "added, 1.0 Å beyond the outermost plane of the face of Cu", "r²SCAN": {"guest_to_neighbours_A": {"Cu": [1.73, 1.73, 1.73]}, "largest_move_of_the_host_A": 0.07, "guest_Bader_charge_e": -0.31, "change_in_work_function_eV": -0.02, "segregation_energy_eV": -0.79}, "change_in_work_of_separation_eV_per_guest": {"r²SCAN": -0.15, "PBEsol": -0.13, "RPBE": -0.08}, "at_this_coverage": {"r²SCAN": {"J_m2": -0.03, "percent_of_the_clean_work": -0.8}}, "agreement": "The methods agree on the sign. In r²SCAN, PBEsol and RPBE it lowers the work of this parting, which isn't the easiest. They span 0.07 eV, or 47% of the largest."}, "with_the_guest_on_the_face_of_the_other_material": {"form": "added, 0.9 Å beyond the outermost plane of the face of TaN", "r²SCAN": {"guest_to_neighbours_A": {"Ta": [2.03, 2.04, 2.06], "N": [2.69, 2.72, 2.83]}, "largest_move_of_the_host_A": 0.06, "guest_Bader_charge_e": -0.69, "change_in_work_function_eV": -0.09, "segregation_energy_eV": -1.84}, "change_in_work_of_separation_eV_per_guest": {"r²SCAN": -1.21, "PBEsol": -1.14, "RPBE": -1.06}, "at_this_coverage": {"r²SCAN": {"J_m2": -0.27, "percent_of_the_clean_work": -6.6}}, "agreement": "The methods agree on the sign. In r²SCAN, PBEsol and RPBE it lowers the work of separation of the interface. They span 0.15 eV, or 12% of the largest."}, "notes_on_the_results": {"doubts": ["The clean Cu parts more easily within itself, so this isn't where the joint would break, and its own atoms may also gain by staying on the other face."]}}, "structure": {"about": "The lowest form at the interface, relaxed in r²SCAN, in Å, from the guest outwards. The interface is normal to z.", "cell": [[8.849, 2.19, 0.0], [-6.321, 6.569, 0.0], [-0.134, -0.083, 24.787]], "atoms": "H 0.00 0.00 0.00; Cu 0.60 -0.59 -1.64; Ta 1.78 -0.38 0.72; Ta -1.32 -1.24 0.83; Ta -0.41 1.86 0.60; Cu -1.88 -0.23 -1.48; N 0.48 -1.50 1.98; Cu -0.36 1.71 -1.89; N -1.60 0.60 1.93; N 1.21 1.28 2.03; Cu 2.05 1.41 -1.46; Cu -0.47 -2.77 -1.34; Ta -0.06 0.05 3.41; Cu 2.07 -2.55 -1.35; Ta 0.84 -3.36 0.94; Ta -3.39 0.96 0.79; Ta 2.56 2.52 0.80; Cu -2.78 2.06 -1.45; Cu -0.42 0.23 -3.74; Cu 3.48 -0.59 -1.39; Cu -2.85 -2.53 -1.37; N 3.36 -0.92 2.09; N -0.85 3.42 2.03; Cu 1.14 3.66 -1.48; Cu 2.14 0.19 -3.57; N -2.61 -2.43 2.22; Cu 0.88 -1.98 -3.60; Cu -1.62 -1.88 -3.48; Ta -0.76 -2.82 3.29; Ta -2.83 -0.57 3.43; Ta 2.78 0.65 3.47; Ta 0.68 2.82 3.49; Ta 2.05 -2.17 3.41; Cu 0.94 2.45 -3.71; Cu -4.32 -0.44 -1.38; Ta -2.08 2.18 3.42; Ta 3.78 -2.57 0.75; Cu -2.97 0.33 -3.56; Ta 4.64 0.32 0.82; Cu -1.65 2.51 -3.70; N -3.66 2.74 2.02; N -1.27 -1.35 4.76; N 1.52 -0.59 4.87; N -4.68 -0.25 2.22; N -0.56 1.60 4.94; Cu 3.45 -1.95 -3.49; Cu -0.34 -4.11 -3.53; Cu -5.29 1.74 -1.34; N 2.57 2.50 4.54; Cu -0.37 -1.22 -5.69; Cu 4.68 0.28 -3.47; Cu 0.90 0.99 -5.69; Cu 5.04 -2.60 -1.46; N 0.75 -3.45 4.78; N -3.55 1.04 4.72; Cu -4.18 2.48 -3.52; Cu -1.67 1.01 -5.69; Cu 2.16 -1.20 -5.63; Ta -5.05 1.59 3.26; Ta 4.92 -1.56 3.46; Ta 1.28 1.28 5.98; Ta -1.90 0.34 5.97; Cu -2.90 -1.18 -5.56; Ta 0.28 -1.78 6.18; N 4.65 0.31 4.46; Cu -5.47 0.27 -3.49; Cu -0.37 3.22 -5.67; Cu 3.42 1.01 -5.57; Cu 0.89 -3.38 -5.66; N 3.63 -2.78 4.85; Cu -1.62 -3.36 -5.61; Cu 2.18 3.21 -5.66; Ta 3.40 -0.90 5.94; Ta -0.82 3.45 5.98; Ta 6.73 -1.85 0.79; Ta -2.74 -2.51 5.98; Cu -4.19 1.02 -5.62; Cu -2.93 3.21 -5.66; Cu 6.03 -1.89 -3.54; N -0.08 0.02 7.27; Cu 4.68 -1.18 -5.56; N -6.89 1.90 2.19; Ta -4.75 -0.39 5.97; Ta -3.92 2.58 6.16; Cu 0.90 -0.46 -7.72; N 2.09 -2.16 7.24; N -2.13 2.13 7.27; Cu -1.65 -0.46 -7.70; Cu -0.38 1.75 -7.71; N 2.79 0.67 7.38; N 0.67 2.81 7.43; N -1.04 -3.05 7.31; N -3.06 -0.83 7.40; Cu 2.17 1.74 -7.69; Cu -0.37 -2.65 -7.74; N 6.76 -1.85 4.53; Cu 3.42 -0.44 -7.66; Cu -2.93 1.75 -7.72; Cu 2.14 -2.64 -7.75; Cu 0.90 3.95 -7.70; Cu -4.17 -0.45 -7.65; Ta 1.57 -0.60 8.64; Ta -1.31 -1.29 8.62; Ta -0.58 1.58 8.76; N 4.92 -1.59 7.38; N -5.23 1.31 7.30; Ta 0.75 -3.46 8.51; Ta 2.41 2.41 8.66; Ta -3.50 0.92 8.60; Ta -6.95 1.79 5.97; Cu 4.67 -2.62 -7.69; Cu -5.43 1.75 -7.74; Ta 4.51 0.16 8.55; Cu 5.94 -0.44 -7.65; Cu -0.39 0.27 -9.73; Ta 3.62 -2.80 8.64; Cu 2.18 0.28 -9.74; Cu 0.88 -1.90 -9.83; Cu 0.91 2.48 -9.72; Cu -1.66 -1.92 -9.77; Cu -2.93 0.28 -9.74; Cu -1.66 2.50 -9.73; Cu 3.41 -1.87 -9.78; Cu -0.38 -4.09 -9.83; Cu 4.68 0.29 -9.73; Cu 0.34 -0.58 10.87; Cu -4.17 2.48 -9.84; Cu -2.07 -0.23 10.86; Ta 6.63 -1.99 8.65; Cu -0.59 -2.85 10.74; Cu 1.90 1.27 10.90; Cu -5.41 0.28 -9.77; Cu 1.92 -2.57 10.76; Cu 3.36 -0.66 10.78; Cu -0.51 1.71 11.24; Cu -2.92 2.04 10.84; Cu -2.96 -2.55 10.77; Cu 1.01 3.58 10.88; Cu 5.94 -1.87 -9.73; Cu -4.48 -0.53 10.76; Cu 0.88 0.98 -11.70; Cu -1.69 1.05 -11.71; Cu -0.48 -1.20 -11.84; Cu -0.34 3.26 -11.69; Cu -5.42 1.67 10.74; Cu 2.10 -1.13 -11.91; Cu 4.92 -2.58 10.87; Cu -2.95 -1.16 -11.85; Cu 3.43 0.99 -11.84; Cu 0.88 -3.36 -11.93; Cu 2.23 3.14 -11.83; Cu -1.65 -3.40 -11.91; Cu -2.89 3.32 -11.85; Cu -4.13 1.04 -11.92; Cu 4.70 -1.13 -11.84"}, "run_times": ["relaxations with the learned potential PET-MAD, which propose the guest's sites, 4 runs (108 to 154 atoms): 102 to 500 s each on 16 vCPUs (AMD EPYC, Intel Xeon).", "r²SCAN relaxation, 4 runs (108 to 109 atoms): 88 to 108 s each on 8 vCPUs (AMD EPYC).", "r²SCAN single point, with a search for lower electronic states, in the DFT code, 3 runs (108 to 154 atoms): 36 to 99 s each on one H200.", "r²SCAN single point, with a search for lower electronic states, in the DFT code, 8 runs (109 to 155 atoms): 390 to 2,117 s each on 16 vCPUs (AMD EPYC, AMD EPYC 9755, Intel Xeon).", "PBEsol stresses of the perfect crystal, for its lattice, in the DFT code (1 atoms): 4 s on 16 vCPUs (AMD EPYC).", "PBEsol single point, with a search for lower electronic states, in the DFT code, 3 runs (108 to 154 atoms): 22 to 44 s each on one H200.", "RPBE stresses of the perfect crystal, for its lattice, in the DFT code (1 atoms): 5 s on 16 vCPUs (AMD EPYC).", "RPBE single point, with a search for lower electronic states, in the DFT code, 2 runs (109 to 154 atoms): 28 to 50 s each on one H200.", "RPBE single point, with a search for lower electronic states, in the DFT code, 4 runs (108 to 155 atoms): 30 to 54 s each on one H100.", "r²SCAN relaxation, in which at least one calculation stopped for want of memory: 222 s on 8 vCPUs (AMD EPYC).", "r²SCAN relaxation, 9 runs (154 to 155 atoms): 307 to 1,183 s each on 16 vCPUs (AMD EPYC, AMD EPYC 9755, Intel Xeon).", "PBEsol single point, with a search for lower electronic states, in the DFT code, 3 runs (155 atoms): 32 to 46 s each on one H100.", "PBEsol single point, with a search for lower electronic states, in the DFT code (154 atoms): 705 s on 16 vCPUs (AMD EPYC).", "RPBE single point, with a search for lower electronic states, in the DFT code (154 atoms): 667 s on 16 vCPUs (AMD EPYC).", "r²SCAN relaxation (154 atoms): 34 s on one H200.", "r²SCAN relaxation, 8 runs (154 to 155 atoms): 25 to 33 s each on one H100.", "r²SCAN single point, with a search for lower electronic states, in the DFT code, 3 runs (155 atoms): 90 to 94 s each on one H100."]}